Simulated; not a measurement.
{"formula": "KBiCdBr6", "space_group": "P-31c", "property": "effective masses", "method": {"name": "r²SCAN+rVV10 without spin–orbit coupling or phonons, as the bare bands' conductivity masses, averaged over each edge's carriers at 300 K", "program": "The DFT code and BoltzTraP2 26.3.1"}, "notes": ["A carrier's mass is the harmonic mean over directions.", "The distance to the next band is the least at one k-point, among the states within 0.1 eV of the edge.", "Spin–orbit coupling on its heavy atoms can change the masses markedly.", "Coordinates of k are in the reciprocal axes of the conventional cell.", "The remaining notes are on the crystal's structure and ground state.", "Without spin–orbit coupling, the gap in r²SCAN+rVV10 of a compound of Pb, Bi or Po can be far wider than the real one, as it is in PbTe and Bi₂Te₃.", "With spin–orbit coupling a gap in r²SCAN+rVV10 is usually too narrow, so it needn't be nearer the real one than the gap without."], "caution": "Some of these results are doubtful; see the notes after them.", "values": {"electron_mass_mₑ": 1.2, "electron_masses_by_direction_mₑ": {"in the ab plane": 0.92, "along c": 3.2}, "electron_density_of_states_mass_mₑ": 1.8, "effective_density_of_conduction_states_at_300_K_per_cm3": 6.2e+19, "conduction_bottom_at": "near k = (0, 0, 0.44)", "distance_to_the_next_conduction_band_eV": 0.0, "hole_mass_mₑ": 11, "hole_masses_by_direction_mₑ": {"in the ab plane": 11, "along c": 12}, "hole_density_of_states_mass_mₑ": 16, "effective_density_of_valence_states_at_300_K_per_cm3": 1.5e+21, "valence_top_at": "near k = (0.33, 0, 0)", "distance_to_the_next_valence_band_eV": 0.0}, "structure": {"cell": {"a": 7.257, "c": 13.783}, "sites": [["K", "2b", 0, 0, 0], ["Bi", "2c", "1/3", "2/3", 0.25], ["Cd", "2d", "2/3", "1/3", 0.25], ["Br", "12i", 0.0097, 0.3731, 0.6315]], "relaxed_in": "r²SCAN+rVV10", "starting_structure": "a calculated one from the Alexandria database"}, "ground_state": {"method": "r²SCAN+rVV10", "program": "dft", "energy_above_hull_meV_per_atom": 23, "magnetic_order": "none"}, "notes_on_the_results": {"on_the_method": {"known_error": "We have no test on bands as narrow as its holes', whose masses depend strongly on the functional, and whose real carriers often hop as small polarons."}}, "run_times": {"this_property": ["r²SCAN+rVV10 single point with band energies, 5 runs (18 atoms, 32 k-points): from 8 s (bands at 17 k-points) to 60 s (bands at 320 k-points) on 16 vCPUs, summing to 2.8 min.", "r²SCAN+rVV10 single point with band energies (18 atoms, 32 k-points, bands at 2 k-points): 15 s on 4 vCPUs (Intel Xeon).", "BoltzTraP2, band interpolation and Boltzmann transport (18 atoms, 16 bands, 167 irreducible k-points): 4 s on 4 vCPUs (AMD EPYC).", "Together these used 45 vCPU-minutes."]}}